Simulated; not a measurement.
{"formula": "Zr4PdCu3", "space_group": "Cm", "property": "orbital make-up of the electronic states", "method": {"name": "r²SCAN, with Löwdin's projections of the states", "program": "our DFT code", "known_error": "In our tests on 61 crystals, our DFT code and VASP agreed within 0.05 eV on a centre and 1 point on a share nine times in ten, but another choice of orbitals often changes a share by 10 to 60% of itself, and typically moves a centre by 0.1 eV, or by 0.3 for an early metal's d and 0.7 for a metal's p."}, "notes": ["Our DFT code projects the states on free atoms' orbitals, made orthogonal by Löwdin's method, and our own script averages over energy, so counts and shares are approximate.", "A shell's centre is the mean energy of the middle 80% of its filled states, over all its element's atoms, and its marks are the means around their 10% and 90% points. Its count includes its share of the bonds, so a formally empty shell has one too.", "Energies are from the Fermi level, and states are counted down to −12 eV, or −17 for Zr 4d. A shell may have gaps between its marks, so its centre is a mean and needn't be a level. Weight in a distant band can pull a mark far out, and the centre too.", "Densities of states are of both spins, and are converged to about 5%, except beside narrow peaks and in dips. Those at the Fermi level are averaged over about 0.1 eV, so beside a steep edge they take in its tail.", "The rest of the states lies in shells that aren't named, such as most elements' outer s, or in no orbital, as between the atoms. Most metals' empty p shells aren't projected on, so their neighbours' counts and shares take in part of that weight."], "structure": {"cell": {"a": 6.672, "b": 8.359, "c": 5.249, "beta": 103.34}, "sites": [["Zr", "2a", 0, 0, 0], ["Zr", "2a", 0.4921, 0, 0.0262], ["Zr", "4b", 0.1263, 0.2807, 0.6046], ["Pd", "2a", 0.8846, 0, 0.4584], ["Cu", "2a", 0.3041, 0, 0.47], ["Cu", "4b", 0.2805, 0.2459, 0.1558]], "relaxed_in": "r²SCAN", "starting_structure": "a calculated one, made by putting other elements into a structure from the Materials Project or the Crystallography Open Database and relaxing it with the learned potential PET-OMat"}, "values": {"filled_shells": {"Zr 4d": {"electrons_per_atom": 3.1, "centre_eV": -1.91, "lower_mark_eV": -4.6, "upper_mark_eV": -0.3}, "Pd 4d": {"electrons_per_atom": 9.1, "centre_eV": -4.22, "lower_mark_eV": -5.0, "upper_mark_eV": -2.8}, "Cu 3d": {"electrons_per_atom": 9.6, "centre_eV": -3.52, "lower_mark_eV": -4.3, "upper_mark_eV": -2.8}}, "states_at_the_fermi_level_per_eV_per_atom": 0.71, "mean_states_per_eV_per_atom_in_ranges_from_the_fermi_level": {"−1.5 to 0 eV": 0.79, "−0.3 to 0 eV": 0.83, "0 to 0.3 eV": 0.88, "0 to 1.5 eV": 0.89}, "shares_at_the_fermi_level_percent": {"Zr 4d": 73, "Cu 3d": 7, "Pd 4d": 3, "the rest": 17}, "states_at_the_fermi_level_per_eV_per_atom_of_its_element": {"Zr 4d": 1.03, "Pd 4d": 0.18, "Cu 3d": 0.13}}, "ground_state": {"method": "r²SCAN", "program": "our DFT code", "energy_above_hull_meV_per_atom": 30, "magnetic_order": "none"}, "notes_on_the_results": {"notes": ["Within 1.5 eV of the Fermi level the density of states, per eV and atom and averaged over about 0.1 eV, is highest (1.09) at +0.30 eV. Within 1.5 eV of the Fermi level it is lowest (0.50) at the lower end of that range."]}, "run_times": {"this_property": ["Our DFT code, r²SCAN single point with density of states (8 atoms, 7×7×7 k-mesh, 13×13×13 k-mesh for the density of states): 66 s on 16 vCPUs (AMD EPYC)."]}}